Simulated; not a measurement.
{"material": "amorphous Sn₆₀In₄₀ oxide", "family": "amorphous oxide semiconductors", "design": {"base": "Sn", "second": "In", "second_percent": 40, "third": null, "third_percent": 0, "fourth": null, "fourth_percent": 0}, "nominal_atomic_percent": {"In": 14.29, "O": 64.29, "Sn": 21.43}, "method": "One cell of this glass, which learned potentials quenched from the melt and DFT then relaxed. One cell's values scatter about the glass's. Springs kept the hot anions from pairing. So fast a quench leaves more disorder than a real glass has, and the composition may really crystallise or unmix. VASP then calculated the cells in r²SCAN+rVV10 at one k-point, without spin. A learned potential proposes how the ions follow a strain or a field, and directions in which it slides are pinned. That can leave one cell's modulus a fifth too high. The moduli are Voigt's averages, an upper bound. Neighbours are counted within 1.32 times the cation's usual distance to its three nearest anions, and their means are over the cations. The mean bond length averages each kind of bond's median. The formation energy is from the elements' crystals and molecules, with no correction. The electrons' responses are plain r²SCAN's. The spectrum is of independent electrons on a finer mesh, with the empty bands raised by HSE06's shift. Tauc's line is fitted where α is 30,000 to 200,000 per cm, and no gap is given where it ends well below the cells' lowest transitions. The index is at 633 nm, from ε∞ in a finite field, with that spectrum's dispersion.", "check_against_measurements": {"summary": "Against measurements on dense films and bulk glasses of oxides and oxynitrides, this method's mean error, and its root-mean-square error in a change, were: density 1% low and 5% (45 cases); Young's modulus 18% low and 21% (29 cases); index 1% high and 3% (34 cases); dielectric constant κ 3% low and 37% (76 cases); Tauc gap 13% low and 23% (31 cases, and 1 with no value). Over amorphous materials of all sorts, they were 1% high and 2% for 50 bond lengths, and 1% high and 13% for 53 coordination numbers. No formation energy or thermal conductivity was compared.", "properties": {"density": {"bar": "met", "least_change_taken_as_resolved": "12%"}, "Young's modulus": {"bar": "missed, with an error in a change of 21% (23% among films), against a bar of 11% and 64% for predicting no change", "least_change_taken_as_resolved": "26%"}, "refractive index": {"bar": "missed, with an error in a change of 4.1% among films, against a bar of 3.5% and 19% for predicting no change", "least_change_taken_as_resolved": "7%"}, "dielectric constant κ": {"bar": "missed, with an error in a change of 37% (45% among films), against a bar of 15% and 90% for predicting no change", "least_change_taken_as_resolved": "57%"}, "mean bond length": {"bar": "missed, with an error in a change of 2.7% among films, against a bar of 2% and 22% for predicting no change", "least_change_taken_as_resolved": "4%"}, "mean coordination number": {"bar": "missed, with an error in a change of 13% (15% among films), against a bar of 10% and 69% for predicting no change", "least_change_taken_as_resolved": "17%"}}}, "atoms_in_the_cell": {"In": 14, "O": 63, "Sn": 21}, "density_g_per_cm3": 6.686, "youngs_modulus_gpa": 118.139, "mean_coordination": 5.886, "mean_bond_length_angstrom": 2.108, "formation_energy_ev_per_atom": -1.756, "static_dielectric_constant": 15.264, "bulk_modulus_gpa": 108.181, "shear_modulus_gpa": 44.818, "hse06_gap_between_levels_at_gamma_ev": 2.015, "failures": [], "structure_from_the_learned_potential": {"cubic_cell_side_angstrom": 10.841, "positions_angstrom": {"In": [[10.687, 6.253, 10.347], [7.405, 5.106, 9.708], [8.904, 7.341, 4.235], [0.974, 1.508, 0.805], [0.752, 8.32, 6.152], [8.449, 8.012, 8.468], [4.838, 2.897, 8.555], [6.394, 6.02, 6.559], [2.588, 0.751, 6.178], [9.792, 10.821, 7.532], [6.529, 0.098, 5.971], [6.351, 6.039, 2.311], [10.502, 2.417, 5.414], [5.127, 7.882, 9.72]], "O": [[10.544, 0.865, 4.028], [5.623, 4.053, 10.184], [1.731, 2.505, 5.199], [3.2, 2.08, 7.616], [1.766, 6.008, 9.794], [3.701, 7.393, 8.208], [6.288, 2.213, 5.577], [9.143, 3.926, 6.053], [4.572, 7.002, 3.019], [5.172, 10.345, 4.291], [7.249, 8.927, 10.217], [0.016, 3.679, 3.531], [7.245, 1.346, 10.823], [0.869, 4.199, 7.536], [5.775, 1.351, 2.388], [10.732, 6.359, 4.775], [9.058, 0.463, 9.402], [3.717, 5.135, 6.513], [7.462, 9.829, 7.579], [7.464, 6.522, 0.57], [1.797, 8.32, 2.861], [7.789, 10.589, 4.191], [10.069, 8.859, 7.513], [8.428, 6.717, 6.256], [8.51, 3.389, 8.786], [0.764, 6.691, 7.383], [5.04, 10.012, 9.411], [2.065, 9.719, 6.984], [10.565, 5.303, 1.397], [2.335, 5.344, 3.839], [4.505, 1.693, 10.471], [6.419, 1.489, 8.088], [8.181, 5.451, 3.274], [2.313, 3.407, 1.432], [9.786, 8.078, 10.316], [6.627, 6.819, 8.579], [8.096, 3.815, 0.568], [0.184, 2.826, 10.093], [1.861, 0.838, 9.817], [8.027, 10.188, 1.617], [7.279, 7.964, 2.886], [4.741, 9.638, 1.788], [2.115, 6.353, 1.428], [3.081, 8.824, 10.731], [6.337, 4.229, 7.557], [2.402, 10.757, 4.2], [3.051, 3.993, 9.276], [0.523, 1.329, 7.195], [8.746, 1.29, 6.313], [10.405, 9.081, 4.674], [5.703, 5.031, 4.596], [2.686, 7.675, 5.407], [5.607, 4.049, 2.107], [5.298, 7.563, 5.749], [3.922, 2.47, 3.782], [4.488, 6.472, 0.376], [9.954, 7.755, 2.383], [4.56, 10.557, 6.696], [8.027, 2.594, 3.262], [9.3, 5.913, 8.757], [2.694, 0.492, 1.52], [10.752, 10.63, 1.69], [9.811, 2.121, 1.42]], "Sn": [[3.959, 0.531, 3.054], [2.423, 5.66, 7.902], [9.042, 2.274, 10.321], [2.087, 3.418, 3.5], [5.978, 3.079, 3.849], [8.511, 8.248, 0.975], [0.739, 9.98, 3.353], [10.096, 5.475, 6.862], [3.52, 10.772, 10.516], [9.224, 4.039, 2.32], [0.717, 6.46, 2.893], [7.668, 2.809, 7.05], [6.96, 10.777, 9.341], [3.001, 4.985, 0.236], [5.931, 2.619, 0.724], [1.481, 2.512, 8.565], [3.841, 8.727, 6.692], [3.422, 7.931, 1.641], [6.463, 9.786, 2.89], [3.934, 6.204, 4.791], [8.993, 0.747, 2.798]]}}, "structure_relaxed_by_dft": {"cubic_cell_side_angstrom": 10.826, "positions_angstrom": {"In": [[10.673, 6.231, 10.324], [7.395, 5.096, 9.699], [8.885, 7.357, 4.236], [0.978, 1.521, 0.811], [0.77, 8.333, 6.162], [8.448, 7.989, 8.448], [4.829, 2.888, 8.534], [6.388, 6.008, 6.548], [2.595, 0.751, 6.167], [9.784, 10.805, 7.522], [6.532, 0.087, 5.952], [6.337, 6.037, 2.303], [10.484, 2.416, 5.41], [5.158, 7.86, 9.711]], "O": [[10.529, 0.864, 4.019], [5.601, 4.053, 10.171], [1.731, 2.493, 5.19], [3.193, 2.08, 7.601], [1.777, 6.009, 9.784], [3.716, 7.378, 8.21], [6.276, 2.199, 5.566], [9.121, 3.922, 6.052], [4.559, 7.001, 3.014], [5.158, 10.294, 4.273], [7.22, 8.911, 10.218], [0.012, 3.67, 3.529], [7.231, 1.339, 10.809], [0.871, 4.197, 7.511], [5.775, 1.33, 2.387], [10.702, 6.331, 4.772], [9.043, 0.456, 9.388], [3.716, 5.129, 6.504], [7.444, 9.793, 7.567], [7.465, 6.509, 0.564], [1.792, 8.302, 2.859], [7.786, 10.565, 4.176], [10.067, 8.846, 7.508], [8.413, 6.72, 6.251], [8.485, 3.373, 8.779], [0.771, 6.69, 7.371], [5.015, 9.985, 9.379], [2.078, 9.722, 7.013], [10.543, 5.296, 1.397], [2.329, 5.337, 3.854], [4.503, 1.677, 10.462], [6.41, 1.483, 8.081], [8.159, 5.456, 3.281], [2.297, 3.399, 1.431], [9.779, 8.064, 10.294], [6.629, 6.798, 8.563], [8.068, 3.804, 0.577], [0.173, 2.84, 10.077], [1.855, 0.847, 9.805], [8.031, 10.184, 1.599], [7.259, 7.964, 2.873], [4.738, 9.621, 1.749], [2.128, 6.322, 1.437], [3.028, 8.814, 10.719], [6.32, 4.218, 7.54], [2.398, 10.727, 4.197], [3.042, 3.976, 9.27], [0.514, 1.336, 7.187], [8.728, 1.28, 6.299], [10.387, 9.064, 4.675], [5.685, 5.027, 4.592], [2.691, 7.683, 5.413], [5.578, 4.044, 2.103], [5.303, 7.565, 5.752], [3.919, 2.461, 3.773], [4.495, 6.468, 0.378], [9.945, 7.752, 2.38], [4.565, 10.563, 6.678], [8.006, 2.596, 3.263], [9.296, 5.886, 8.732], [2.69, 0.499, 1.526], [10.743, 10.61, 1.674], [9.798, 2.121, 1.42]], "Sn": [[3.953, 0.522, 3.055], [2.423, 5.657, 7.89], [9.027, 2.263, 10.311], [2.083, 3.414, 3.5], [5.957, 3.084, 3.852], [8.507, 8.24, 0.971], [0.731, 9.962, 3.341], [10.09, 5.479, 6.826], [3.504, 10.747, 10.498], [9.202, 4.043, 2.325], [0.714, 6.451, 2.892], [7.653, 2.8, 7.038], [6.94, 10.753, 9.328], [3.018, 4.973, 0.235], [5.924, 2.615, 0.724], [1.474, 2.514, 8.552], [3.855, 8.728, 6.707], [3.41, 7.923, 1.631], [6.456, 9.795, 2.856], [3.93, 6.213, 4.788], [8.978, 0.759, 2.792]]}}, "run_times": ["melt and quench on the learned potential PET-MAD-S 1.6, 6 runs (98 atoms): 6,487 to 17,999 s each on 4 vCPUs (AMD EPYC).", "r²SCAN+rVV10 relaxation in VASP, 6 runs (98 atoms): 391 to 2,190 s each on 16 vCPUs (AMD EPYC, Intel Xeon).", "r²SCAN response to a field in VASP, 4 runs (98 atoms): 2,115 to 4,206 s each on 16 vCPUs (AMD EPYC).", "r²SCAN+rVV10 force constants in VASP, 4 runs (98 atoms): 833 to 1,812 s each on 16 vCPUs (AMD EPYC, Intel Xeon).", "r²SCAN+rVV10 elastic constants in VASP, 6 runs (98 atoms): 1,360 to 2,869 s each on 16 vCPUs (AMD EPYC, Intel Xeon).", "HSE06 levels in VASP, 4 runs (98 atoms): 225 to 320 s each on 16 vCPUs (AMD EPYC, Intel Xeon).", "r²SCAN optical spectrum in VASP, 4 runs (98 atoms): 1,188 to 1,958 s each on 16 vCPUs (AMD EPYC, Intel Xeon)."]}